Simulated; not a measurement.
{"subject": "Diffusion of one Pt adatom on Pt(111) under 1.5% of biaxial compression", "series": ["Adatoms on Pt(111) under 1.5% of biaxial compression, in which the adatom changes", "Pt adatoms on Pt(111), under strain, in which the biaxial strain changes"], "substrate": "The cell has Pt₆₄ and one adatom, in 10.94 × 10.94 Å at 60°, and is 22.3 Å high. It was cut from the fcc crystal (a = 3.926 Å in r²SCAN+rVV10), with close-packed rows along x, and its lowest 32 atoms are held. The clean slab was relaxed in each semilocal method, also from one random shake, which found nothing lower by over 0.02 eV. No other reconstruction was tried, whatever the real face does.", "method": {"r²SCAN+rVV10": "Plane-wave PAW in the DFT code, with a cutoff of 570 eV (the middle of a smooth one), 3 × 3 k-points centred on Γ, Gaussian smearing of 0.15 eV extrapolated to zero, and a dipole correction. Sites and saddles were run without spin, unless a test of each found a lower magnetic state. Each site and saddle is converged to 0.03 eV/Å on DFT's own forces, and each saddle's DFT curvature along its path is negative or nearly zero, unless a doubt says otherwise. Forces had an SCF tolerance of 1e-6 eV an atom, which is looser than the default. Each energy had the default, and the program's search for lower electronic states.", "PBEsol": "Converged in the same way at its own lattice constant (-0.2%), with a cutoff of 420 eV. Its points began at r²SCAN+rVV10's, and it had no search of its own for other sites or paths.", "RPBE": "Converged in the same way at its own lattice constant (+1.7%), with a cutoff of 420 eV. Its points began at r²SCAN+rVV10's, and it had no search of its own for other sites or paths.", "search": "The learned potential PET-MAD-S v1.6.0, corrected to this case's 14 r²SCAN+rVV10 points, proposed the structures. From 6 unlike places it found 2 sites and traced 2 paths between sites, and 4 exchanges with one surface atom, of which DFT followed the lowest if it came within about 0.6 eV of the hops. Every energy here is DFT's, but which sites a saddle joins, and the stability of each point in other directions, rest on that corrected potential.", "left_out": "The energies have no zero-point or thermal part, and no spin–orbit coupling. The cell is neutral, and the surface has no defects but those named."}, "known_errors": ["No measurement on a strained, capped, alloyed or partly covered metal was compared. Against 87 measured barriers on flat faces, mostly of metals, r²SCAN+rVV10's median error is 26% (0.08 eV), more often too high than too low, which misses our mark of 20%. Between cases that share an adatom or a substrate and differ by over 0.1 eV, it has the right order in 169 of 186 pairs, with a mean error of 47% of the mean difference. The measurements have errors too, and those of different laboratories sometimes differ severalfold. On the 67 that all three have, the median errors are 25% in r²SCAN+rVV10, 26% in PBEsol and 19% in RPBE.", "Against 26 measured adsorption energies of metal atoms, nearly all on metals, r²SCAN+rVV10's median error is 26% (0.53 eV; always guessing the measured median gives 15%), and it binds too strongly in 21. That misses our mark of 10%.", "A harder search from other starts, begun on another potential, was made for 24 random cases of this sort. It changed none of 31 barriers by over 0.03 eV, and 2 more had a value in only one of the searches. Rearranged structures are only met by chance, and it met one over 0.1 eV below the usual search's lowest in 1 of those cases. In one its lowest site was 1.6 eV (20%) higher.", "In 15 random cases on flat metals, two more layers with a finer k-mesh and more vacuum changed barriers by a mean of 0.01 eV (2% of their mean size) and at most 0.03 eV, and adsorption energies by a mean of 0.04 eV (1% or less of their mean size) and at most 0.14 eV. In 1 case the larger cell gave no barrier. In one more the two cells' lowest sites were unlike structures, 2.8 eV apart.", "In 11 random cases on flat metals, a wider cell changed barriers by a mean of 0.01 eV (3% of their mean size) and at most 0.07 eV, and adsorption energies by a mean of 0.04 eV (1% of their mean size) and at most 0.11 eV. In one more the two cells' lowest sites were unlike structures, 1.1 eV apart."], "meanings": "An adsorption energy is from the clean slab and the free atom, and is negative where the atom binds. A barrier for hopping is the highest saddle on the lowest route that was found from the adatom's lowest site to a copy of it, less that site's energy. A structure counts as rearranged, and not as a site, if an atom of the slab has left its place, or if the adatom lies over 2 Å below where it would touch the slab from above (by covalent radii).", "doubts": ["Some of these results are doubtful; see the notes after them."], "energies_eV": {"barrier for hopping, in the easiest direction": {"r²SCAN+rVV10": 0.342, "PBEsol": 0.313, "RPBE": 0.292}, "adsorption energy": {"r²SCAN+rVV10": -4.718, "PBEsol": -4.877, "RPBE": -3.76}}, "agreement_between_methods": ["The barrier for hopping spans 0.050 eV among these 3 methods, or 16% of their mean size.", "The adsorption energy spans 1.117 eV among these 3 methods, or 25% of their mean size.", "They agree on the sign of each energy that more than one of them gives."], "rates_per_second": {"about": "At 25, 100, 250 and 400 °C, for crossing one copy of that saddle from the site that its barrier counts from, by transition-state theory with no tunnelling or recrossing. Every method takes r²SCAN+rVV10's prefactors, which treat the adatom alone, on a held slab, as a quantum harmonic oscillator. The prefactors haven't been checked against measurements, and an error of 0.1 eV in a barrier changes a rate 49-fold at 25 °C and 5.6-fold at 400 °C.", "hopping, in the easiest direction": {"prefactor": "2.1e12, 2.1e12, 2.1e12, 2.1e12 (from vibrations of 2.5, 2.5 and 4.6 THz at the site, and 3.0 and 4.5 THz across the saddle)", "r²SCAN+rVV10": "3.4e6, 5.0e7, 1.1e9, 5.7e9", "PBEsol": "1.1e7, 1.2e8, 2.0e9, 9.4e9", "RPBE": "2.4e7, 2.4e8, 3.2e9, 1.4e10", "fastest_over_slowest": "7, 4.7, 3, 2.4"}}, "routes_in_r²SCAN+rVV10": {"barrier for hopping, in the easiest direction": "Routes of this height span the whole plane. On the corrected potential one of them has 2 moves, of 1.6 and 1.6 Å, and advances by (-2.7, 0.0) Å."}, "sites_and_saddles_in_r²SCAN+rVV10": {"lowest site": {"place": "an fcc hollow (above no atom of the second layer)", "nearest_neighbours_A": "3 Pt at 2.54", "height_over_the_clean_slab's_outermost_atom_A": 1.92, "most_displaced_atom_of_the_slab": "Pt, by 0.09 Å", "adatom's_Bader_charge_e": -0.02, "adatom's_Hirshfeld_moment_muB": 0.0, "change_in_the_work_function_eV": -0.48, "atoms_around_the_adatom_A": "Pt 0.00 0.00 0.00; Pt 1.45 -0.83 -1.92; Pt 0.00 1.67 -1.92; Pt -1.45 -0.83 -1.92; Pt 0.00 -3.17 -1.92; Pt 2.74 1.58 -1.92; Pt -2.74 1.58 -1.92"}, "saddle of the hop": {"energy_over_the_lowest_site_eV": 0.342, "place": "a bridge", "nearest_neighbours_A": "2 Pt at 2.50, 1 Pt at 2.84", "height_over_the_clean_slab's_outermost_atom_A": 1.92, "most_displaced_atom_of_the_slab": "Pt, by 0.15 Å", "adatom's_Bader_charge_e": -0.02, "adatom's_Hirshfeld_moment_muB": 0.0, "change_in_the_work_function_eV": -0.44, "adatom's_rough_share_of_the_motion_along_the_path": 0.92, "atoms_around_the_adatom_A": "Pt 0.00 0.00 0.00; Pt -0.65 -1.35 -2.00; Pt 0.84 1.24 -2.00; Pt -1.91 1.10 -1.79; Pt 2.13 -1.23 -1.84; Pt -0.59 3.53 -1.92; Pt -3.35 -1.26 -1.92; Pt 3.55 1.13 -1.93; Pt 0.80 -3.64 -1.93"}, "other site 1": {"energy_over_the_lowest_site_eV": 0.24, "place": "an hcp hollow (above an atom of the second layer)", "nearest_neighbours_A": "3 Pt at 2.56", "height_over_the_clean_slab's_outermost_atom_A": 1.98, "most_displaced_atom_of_the_slab": "Pt, by 0.06 Å", "adatom's_Bader_charge_e": 0.0, "adatom's_Hirshfeld_moment_muB": 0.0, "change_in_the_work_function_eV": -0.49, "atoms_around_the_adatom_A": "Pt 0.00 0.00 0.00; Pt 0.00 -1.63 -1.97; Pt 1.41 0.82 -1.97; Pt -1.41 0.82 -1.97; Pt 2.75 -1.59 -1.97; Pt 0.00 3.18 -1.97; Pt -2.75 -1.59 -1.97"}}, "clean_surface": {"work_function_eV": {"r²SCAN+rVV10": 5.85, "PBEsol": 5.82, "RPBE": 5.57}, "top_layer's_d_band_centre_from_the_Fermi_level_eV": {"r²SCAN+rVV10": {"Pt": -2.41}}}, "free_atom": {"moment_muB": {"r²SCAN+rVV10": 2.0, "PBEsol": 2.0, "RPBE": 2.0}, "has_fractional_occupations_in": ["PBEsol"]}, "notes_on_the_results": {"doubts": ["For the lowest site, saddle of the hop, other site 1 and clean slab, the program warned in r²SCAN+rVV10 that it couldn't rule out a lower magnetic state."]}, "run_times": ["r²SCAN+rVV10 relaxation of a bulk metal in the DFT code (1 atoms): 10 s on 8 vCPUs (AMD EPYC).", "r²SCAN+rVV10 relaxation of a clean slab (64 atoms): 1,061 s on 16 vCPUs (AMD EPYC).", "search for sites and paths on the learned potential PET-MAD-S v1.6.0 (65 atoms): 760 s on 8 vCPUs (AMD EPYC).", "r²SCAN+rVV10 single points that steer the search in the DFT code, 4 runs (65 atoms): 242 to 1,071 s each on 16 vCPUs (AMD EPYC, Intel Xeon, Intel Xeon 6975P-C).", "search for sites and paths on the learned potential PET-MAD-S v1.6.0, corrected to the DFT points so far, 2 runs (65 atoms): 130 to 362 s each on 8 vCPUs (AMD EPYC).", "r²SCAN+rVV10 points that settle a minimum, and its search for lower states, in the DFT code, 2 runs (65 atoms): 1,794 to 2,807 s each on 16 vCPUs (Intel Xeon).", "r²SCAN+rVV10 points that settle a saddle, and its search for lower states, in the DFT code (65 atoms): 2,109 s on 16 vCPUs (Intel Xeon).", "r²SCAN+rVV10 single point of a clean slab, with the search for lower states, in the DFT code (64 atoms): 2,385 s on 16 vCPUs (Intel Xeon 6975P-C).", "r²SCAN+rVV10 states of a free atom in the DFT code (1 atoms): 323 s on 8 vCPUs (AMD EPYC).", "r²SCAN+rVV10 single points for the adatom's vibrations in the DFT code, 2 runs (65 atoms): 357 to 843 s each on 16 vCPUs (AMD EPYC).", "PBEsol relaxation of a bulk metal in the DFT code (1 atoms): 7 s on 8 vCPUs (AMD EPYC).", "PBEsol relaxation of a clean slab, 2 runs (64 atoms): 53 to 374 s each on 16 vCPUs (AMD EPYC).", "PBEsol single point of a clean slab, with the search for lower states, in the DFT code (64 atoms): 192 s on 16 vCPUs (AMD EPYC).", "PBEsol states of a free atom in the DFT code (1 atoms): 16 s on 8 vCPUs (AMD EPYC).", "PBEsol points that settle a minimum, and its search for lower states, in the DFT code, 2 runs (65 atoms): 277 to 300 s each on 16 vCPUs (AMD EPYC, Intel Xeon).", "PBEsol points that settle a saddle, and its search for lower states, in the DFT code (65 atoms): 268 s on 16 vCPUs (AMD EPYC).", "RPBE relaxation of a bulk metal in the DFT code (1 atoms): 8 s on 8 vCPUs (AMD EPYC).", "RPBE relaxation of a clean slab, 2 runs (64 atoms): 25 to 368 s each on 16 vCPUs (AMD EPYC, Intel Xeon).", "RPBE single point of a clean slab, with the search for lower states, in the DFT code (64 atoms): 284 s on 16 vCPUs (Intel Xeon).", "RPBE states of a free atom in the DFT code (1 atoms): 24 s on 8 vCPUs (AMD EPYC).", "RPBE points that settle a minimum, and its search for lower states, in the DFT code, 2 runs (65 atoms): 392 to 564 s each on 16 vCPUs (AMD EPYC, Intel Xeon).", "RPBE points that settle a saddle, and its search for lower states, in the DFT code (65 atoms): 335 s on 16 vCPUs (Intel Xeon)."]}